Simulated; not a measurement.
{"formula": "La12SnGe4S28", "space_group": "P1", "property": "relaxed structure and formation energy", "method": {"name": "r²SCAN", "program": "dft", "known_error": "On compounds other than oxides and halides in our tests, it missed measured formation enthalpies by 0.06 eV per atom and volumes by 1.6% on average. Its competing phases and elements may have used any of our builds. Put on one zero, their energies agreed within 0.13 meV per atom in nine of ten, but about one magnetic run in fifty ended in another state."}, "notes": ["A learned potential took the relaxation's first steps, and DFT finished it. No distortion of lower symmetry was looked for, except any that an order of spins or orbitals brings, so the crystal may be unstable against one.", "The values with spin–orbit coupling rest on a further run, with no atom moved. All the others leave it out.", "The hull is built from a list of measured and predicted phases of these elements, in the same method. Most of those were relaxed by a learned potential and then loosely by DFT, which in a few left the potential's cell as it was.", "A label such as La1 counts that element's sites, in the structure's order.", "Our list of phases has no other structure of this formula, so none was compared.", "The gap in r²SCAN is typically 20 to 30% too narrow, by our tests."], "caution": "Some of these results are doubtful; see the notes after them.", "structure": {"cell": {"a": 10.39, "b": 11.766, "c": 11.932, "alpha": 119.5, "beta": 115.82, "gamma": 90.01}, "sites": [["La", "1a", 0, 0, 0], ["La", "1a", 0.008, 0.4937, 0.0226], ["La", "1a", 0.247, 0.6051, 0.7129], ["La", "1a", 0.2639, 0.099, 0.7378], ["La", "1a", 0.3536, 0.3717, 0.2502], ["La", "1a", 0.3641, 0.8495, 0.2355], ["La", "1a", 0.4748, 0.7794, 0.5913], ["La", "1a", 0.4961, 0.3056, 0.6118], ["La", "1a", 0.7628, 0.7997, 0.1346], ["La", "1a", 0.7839, 0.3177, 0.1437], ["La", "1a", 0.8926, 0.2478, 0.4988], ["La", "1a", 0.9014, 0.7273, 0.4876], ["Sn", "1a", 0.1304, 0.0617, 0.3689], ["Ge", "1a", 0.461, 0.4621, 0.0342], ["Ge", "1a", 0.4643, 0.9663, 0.0372], ["Ge", "1a", 0.7893, 0.0478, 0.696], ["Ge", "1a", 0.8018, 0.5544, 0.7063], ["S", "1a", 0.0129, 0.0092, 0.7671], ["S", "1a", 0.0264, 0.5206, 0.792], ["S", "1a", 0.0362, 0.2956, 0.1024], ["S", "1a", 0.0428, 0.8266, 0.1298], ["S", "1a", 0.2125, 0.2973, 0.6109], ["S", "1a", 0.2205, 0.8123, 0.6296], ["S", "1a", 0.2363, 0.3467, 0.9524], ["S", "1a", 0.2391, 0.8533, 0.9581], ["S", "1a", 0.2887, 0.1362, 0.2869], ["S", "1a", 0.2976, 0.6352, 0.2755], ["S", "1a", 0.3698, 0.0207, 0.5212], ["S", "1a", 0.3922, 0.5184, 0.5429], ["S", "1a", 0.4553, 0.6423, 0.0223], ["S", "1a", 0.4702, 0.1573, 0.049], ["S", "1a", 0.5416, 0.3155, 0.8894], ["S", "1a", 0.545, 0.8206, 0.8936], ["S", "1a", 0.605, 0.5009, 0.2585], ["S", "1a", 0.6089, 0.0032, 0.2625], ["S", "1a", 0.6498, 0.3673, 0.4816], ["S", "1a", 0.6494, 0.8598, 0.4727], ["S", "1a", 0.7054, 0.0434, 0.8375], ["S", "1a", 0.7301, 0.5544, 0.8574], ["S", "1a", 0.7947, 0.2366, 0.7024], ["S", "1a", 0.7958, 0.7363, 0.7005], ["S", "1a", 0.8672, 0.5966, 0.1986], ["S", "1a", 0.8877, 0.0976, 0.2103], ["S", "1a", 0.9558, 0.476, 0.4604], ["S", "1a", 0.9787, 0.9885, 0.4561]], "relaxed_in": "r²SCAN", "before_relaxation": {"source": "a guess, made by putting other elements into another crystal's structure, and relaxing or resizing it with learned potentials", "space_group": "P1", "cell": {"a": 10.412, "b": 11.705, "c": 11.934, "alpha": 119.31, "beta": 115.85, "gamma": 90.03}, "sites": [["La", "1a", 0, 0, 0], ["La", "1a", 0.007, 0.495, 0.0223], ["La", "1a", 0.2411, 0.6046, 0.7117], ["La", "1a", 0.2586, 0.0986, 0.7361], ["La", "1a", 0.3521, 0.3728, 0.2519], ["La", "1a", 0.3626, 0.8502, 0.2369], ["La", "1a", 0.4703, 0.7813, 0.5924], ["La", "1a", 0.492, 0.3072, 0.6143], ["La", "1a", 0.7601, 0.7988, 0.1324], ["La", "1a", 0.7811, 0.3166, 0.1412], ["La", "1a", 0.8866, 0.2457, 0.4948], ["La", "1a", 0.897, 0.727, 0.4844], ["Sn", "1a", 0.1268, 0.0587, 0.3679], ["Ge", "1a", 0.4572, 0.4621, 0.0329], ["Ge", "1a", 0.461, 0.967, 0.0364], ["Ge", "1a", 0.7861, 0.0483, 0.6954], ["Ge", "1a", 0.7986, 0.5549, 0.7052], ["S", "1a", 0.0091, 0.0086, 0.7657], ["S", "1a", 0.0219, 0.5182, 0.7888], ["S", "1a", 0.0352, 0.2964, 0.1036], ["S", "1a", 0.0407, 0.8243, 0.1279], ["S", "1a", 0.2063, 0.2936, 0.6091], ["S", "1a", 0.2159, 0.8117, 0.6287], ["S", "1a", 0.2334, 0.3465, 0.9524], ["S", "1a", 0.2366, 0.8536, 0.9586], ["S", "1a", 0.2872, 0.1348, 0.2889], ["S", "1a", 0.2952, 0.6358, 0.2764], ["S", "1a", 0.3678, 0.0206, 0.5225], ["S", "1a", 0.3873, 0.5184, 0.5432], ["S", "1a", 0.4516, 0.6426, 0.0198], ["S", "1a", 0.4673, 0.1595, 0.0497], ["S", "1a", 0.5375, 0.3143, 0.8886], ["S", "1a", 0.5407, 0.8205, 0.8927], ["S", "1a", 0.6015, 0.5002, 0.2568], ["S", "1a", 0.6057, 0.0023, 0.2608], ["S", "1a", 0.6452, 0.3675, 0.4818], ["S", "1a", 0.6458, 0.8596, 0.4728], ["S", "1a", 0.704, 0.0435, 0.838], ["S", "1a", 0.7279, 0.5547, 0.8568], ["S", "1a", 0.7909, 0.2379, 0.7016], ["S", "1a", 0.7927, 0.7377, 0.6994], ["S", "1a", 0.8645, 0.595, 0.1966], ["S", "1a", 0.8849, 0.0935, 0.2077], ["S", "1a", 0.9515, 0.4743, 0.4576], ["S", "1a", 0.9728, 0.9858, 0.4538]]}}, "values": {"formation_energy_eV_per_atom": -1.868, "energy_above_hull_meV_per_atom": 0, "cohesive_energy_eV_per_atom": 5.17, "band_gap_eV": 1.8, "density_g_per_cm3": 4.49, "volume_Å3_per_atom": 24.42, "magnetic_order": "none", "formation_energy_with_spin_orbit_eV_per_atom": -1.868, "band_gap_with_spin_orbit_eV": 1.8, "dimensions_of_bonding": 3, "is_polar": true, "nearest_neighbours_Å": {"Ge–S": 2.18, "Sn–S": 2.57, "La–S": 2.84}, "neighbours": {"La1, La3, La4, La5, La6, La9 and La11": "8 S at 2.84 to 3.29 Å", "La2, La7, La10 and La12": "8 S at 2.84 to 3.43 Å", "La8": "8 S at 2.90 to 3.08 Å", "Sn": "6 S at 2.57 to 2.60 Å [SnS₆ octahedron, angles 84 to 95°]", "Ge1, Ge2, Ge3 and Ge4": "4 S at 2.18 to 2.24 Å [GeS₄ tetrahedron, angles 102 to 116°]", "S1, S2, S7, S8, S13, S14, S15, S16, S17, S18, S19, S20, S21, S22, S23 and S24": "1 Ge at 2.18 to 2.24 Å and 3 La at 2.87 to 3.20 Å", "S3, S6, S10, S12, S25 and S27": "4 La at 2.84 to 3.06 Å", "S4 and S28": "1 Sn at 2.57 Å and 4 La (3 at 2.95 to 3.04 and 1 at 3.41 to 3.43 Å)", "S5, S9, S11 and S26": "1 Sn at 2.58 to 2.60 Å and 4 La at 2.92 to 3.39 Å"}, "shortest_distances_of_other_pairs_Å": {"La–Ge": 3.64, "La–Sn": 3.64}, "lowest_mixture_of_other_formulas": [{"formula": "La2GeS5", "space_group": "P2_1/c", "share_of_atoms": 0.711, "formation_energy_eV_per_atom": -1.771, "structure_is_from": "the Materials Project"}, {"formula": "La2SnS5", "space_group": "Pbam", "share_of_atoms": 0.178, "formation_energy_eV_per_atom": -1.784, "structure_is_from": "the Materials Project"}, {"formula": "La2S3", "space_group": "Pnma", "share_of_atoms": 0.111, "formation_energy_eV_per_atom": -2.517, "structure_is_from": "the Materials Project"}], "energy_above_that_mixture_meV_per_atom": -12}, "notes_on_the_results": {"notes": ["Through its 8 S, each La shares faces with 2 La and 0 to 1 Sn, edges with 4 La and 1 Ge, and corners with 6 La, 0 to 1 Sn and 2 Ge. Through its 6 S, Sn shares faces with 6 La, and corners with 6 La. Through its 4 S, each Ge shares edges with 3 La, and corners with 6 La.", "The formation energy is relative to double hcp La, grey Sn, diamond Ge and orthorhombic S₈.", "The relaxed crystal is itself among the listed phases, one built by analogy with a form of La₁₂SnSi₄S₂₈.", "No moments survive from a start with parallel spins.", "Whether the band gap is direct is left open, since the calculated cell is nearly 2 copies of a smaller one, whose bands it folds together."]}, "run_times": {"relaxation_and_ground_state": ["The learned potential PET-MAD, first guess at the structure, which DFT may not use (45 atoms): 28 s on 4 vCPUs (AMD EPYC).", "r²SCAN single point, 3 runs (45 atoms): from 16 s (8 k-points) to 52 s (48 k-points) on 16 vCPUs (AMD EPYC), summing to 1.7 min.", "r²SCAN relaxation (45 atoms, 12 k-points, 6 steps): 42 s on 16 vCPUs (AMD EPYC).", "r²SCAN single point with band energies, 2 runs (45 atoms, 12 k-points): 70 s (bands at 37 k-points) and 94 s (bands at 48 k-points) on 16 vCPUs (AMD EPYC).", "r²SCAN+SOC single point with band energies (45 atoms, 8 k-points, bands at 11 k-points): 2.4 min on 16 vCPUs (AMD EPYC).", "Together these used 2.1 vCPU-hours."]}}